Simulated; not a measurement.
{"property": "XPS core-level shifts at a defect", "host": "zinc-blende GaSb", "formula": "GaSb", "space_group": "F-43m", "defect": "a vacancy of Sb next to an interstitial H", "symbol": "v_Sb–H_i(0)", "charge": 0, "series": ["Core-level shifts of the host's atoms around an interstitial guest next to a vacancy of Sb in zinc-blende GaSb"], "method": "Every value is calculated by DFT, and not measured, in the plane-wave PAW program VASP 6.6.1. The cell has 216 sites, on a lattice from r²SCAN in our DFT code, with one mean-value k-point, a cutoff of 410 eV, a finer grid for the density than usual and the PAW files Ga_GW, H and Sb_d_GW. The Ga that gets a hole has Ga_d_GW instead, whose d shell is in the valence, both with the hole and without, but not in the relaxation or the table of atoms. The start is the lowest state of this charge in an earlier search of many sites, shapes and spins, in r²SCAN and HSE06. Its relaxation is in the meta-GGA r²SCAN, as a closed shell. That state's bonds, charges and core levels are used to choose at most three atoms, within 5.5 Å of the defect. On that structure, r²SCAN, the screened hybrid HSE06 and the GGA PBEsol give each one's binding energy as the difference of two total energies (ΔSCF), without and with a whole core hole. Its electron leaves the cell, the valence electrons relax, and the atoms and the other core electrons are held. The hole has no spin, and there is no spin–orbit coupling. Such an energy holds a constant of the PAW file, so only its shift is given, from a reference in the same supercell. Our own code aligns each cell with the perfect one by its far atoms' core levels, and takes out the potential of a charged defect's images, as Kumagai and Oba's point charges (Phys. Rev. B 89, 195205) in the crystal's calculated static permittivity. Bader charges are from critic2, with the smooth valence density summed in the whole density's basins, so they can differ from all-electron ones. The warm-ups start from neutral atoms' density, which in a charged cell draws a harmless warning from VASP's mixer (BRMIX).", "definitions": "A positive shift is to a higher binding energy. It's that between two peaks of one sample, with one Fermi level, in the limit of few defects. A defect that moves the Fermi level also moves all the peaks together, which isn't counted. A charged defect's own potential is counted, with no screening by free carriers or by a nearby defect of the other sign. The initial-state part is from the Kohn–Sham core level in the ground state, and the screening part is the rest, which is negative where the electrons screen the hole better than at the reference. The final state is the one that an SCF with a closed shell reached, and there are no satellites, widths or intensities. Few atoms lie beside a dilute defect, so a shift doesn't show that its peak could be seen. A small v is a vacancy.", "lab_check": "This method missed its lab check, whose mark was a mean miss of 25%. On 36 shifts of a host's atom with one or two known bonds changed, r²SCAN's mean miss was 0.63 eV, or 56% of the measured shifts' mean size (59% in HSE06 and 52% in PBEsol). Of the 34 that were measured at 0.3 eV or more, it gave 33 the right sign and 1 almost no shift, but it gave the smaller shift of Si–H in silicon the wrong sign. All are lines of O, C, Si, Ge or As, so no metal's line was checked, and none was measured at a lone defect in a bulk crystal. They are of the same bond at a surface, at an interface or in a film, where its strain, screening and charge differ. Our shift was too large in 13 of the 14 where our defect was charged (mostly O–H), and too small in 15 of the 22 where it was neutral. On 6 shifts between two forms of a guest, mostly in heavily doped or implanted samples, r²SCAN's mean miss was 2.55 eV (89%), with every sign right. Most of that miss is from two shifts in SiO₂ between forms of opposite charge, which it made about 2.5 times too large.", "known_error": "In our tests in r²SCAN, a cell about twice as large moved 35 shifts at 16 charged defects by a mean 0.02 eV (1.5% of their mean size) and at most 0.08, and 12 shifts at 6 neutral ones by a mean 0.04 eV (6%) and at most 0.15, at a deep defect in silicon. A cutoff of 600 eV with harder PAW files for the light elements moved 20 shifts by a mean 0.01 eV (0.7%). Like atoms' core levels in the perfect cells differ by up to 0.04 eV, and mostly by under 0.01, so a shift of under 0.1 eV means little. Searching 61 defects again, with three times the random moves, found a lower state at 7 of their 183 stable charges (4%).", "notes": ["H has no core level.", "With one k-point, atoms that should be alike beside a deep defect in silicon can differ in their places and shifts, and the most shifted of them is the one given. This host's narrow gap probably gives it the same error."], "lines": [{"line": "Ga 2p", "atom": "Ga2", "which": "the Ga whose bonds the defect changes most, or one of several such, which is on or near a site of its own, 1.6 Å from the nearest part of the defect", "neighbours_in_r²SCAN": "1 H at 1.57 Å and 3 Sb at 2.64 to 2.66 Å", "Bader_charge_in_r²SCAN_e": 0.48, "against": "the line of Ga in the perfect crystal", "shift_eV": {"r²SCAN": -0.29, "HSE06": -0.3, "PBEsol": -0.28}, "agreement_between_methods": "The three methods agree on the sign. They span 0.02 eV, or 7% of their mean size.", "parts_in_r²SCAN_eV": {"initial_state": -0.35, "screening": 0.06}, "alignment_and_images_included_in_r²SCAN_eV": -0.05, "reference_sites_in_r²SCAN": [{"neighbours": "4 Sb at 2.65 Å", "Bader_charge_e": 0.31}]}, {"line": "Sb 3d", "atom": "Sb15", "which": "of the Sb at and around the defect, the one with the largest initial-state shift, which is on or near a site of its own, 4.4 Å from the nearest part of the defect", "neighbours_in_r²SCAN": "4 Ga at 2.61 to 2.69 Å", "Bader_charge_in_r²SCAN_e": -0.31, "against": "the line of Sb in the perfect crystal", "shift_eV": {"r²SCAN": 0.13, "HSE06": 0.14, "PBEsol": 0.1}, "agreement_between_methods": "The three methods don't settle the sign, as at least one is within 0.1 eV of zero. They span 0.04 eV, or 32% of their mean size.", "parts_in_r²SCAN_eV": {"initial_state": 0.14, "screening": -0.01}, "alignment_and_images_included_in_r²SCAN_eV": -0.05, "reference_sites_in_r²SCAN": [{"neighbours": "4 Ga at 2.65 to 2.66 Å", "Bader_charge_e": -0.31}]}, {"line": "Ga 2p", "atom": "Ga5", "which": "of the Ga at and around the defect, the one with the largest positive initial-state shift, which is on or near a site of its own, 3.1 Å from the nearest part of the defect", "neighbours_in_r²SCAN": "3 Sb at 2.61 Å", "Bader_charge_in_r²SCAN_e": 0.31, "against": "the line of Ga in the perfect crystal", "note": "With the hole the far atoms feel only part of the charge that they do of a hole in the perfect crystal (61% in r²SCAN and 57% in PBEsol). So some charge may have fallen towards that hole, or another final state may lie close by, and this shift is less sure.", "shift_eV": {"r²SCAN": 0.29, "HSE06": 0.45, "PBEsol": 0.22}, "agreement_between_methods": "The three methods agree on the sign. They span 0.23 eV, or 72% of their mean size.", "parts_in_r²SCAN_eV": {"initial_state": 0.48, "screening": -0.19}, "alignment_and_images_included_in_r²SCAN_eV": -0.05, "reference_sites_in_r²SCAN": [{"neighbours": "4 Sb at 2.65 Å", "Bader_charge_e": 0.31}]}], "structure_in_r²SCAN": {"shape": "One H lies between the sites, with 1 Ga at 1.57 Å. A 4-fold site of Sb is empty, 1.12 Å from the H. Of the host's other atoms, these have drawn together: Ga–Ga from 4.34 to 2.87 Å.", "largest_force_eV_per_Å": 0.03, "triplet_above_the_closed_shell_at_this_structure_and_k_point_eV": 0.83, "primitive_cell_Å": ["3.0663 -3.0663 0.0000", "-3.0662 0.0000 -3.0659", "3.0663 3.0663 0.0000"], "supercell_matrix": [[3, 6, 3], [3, 0, 3], [3, 0, -3]], "nearest_image_Å": 18.4}, "run_times": ["r²SCAN relaxation in VASP, with core levels and a triplet's single point (216 atoms): 5,633 s on 16 vCPUs (Intel Xeon).", "r²SCAN relaxation of the perfect cell in VASP, with core levels (216 atoms): 5,455 s on 16 vCPUs (Intel Xeon).", "r²SCAN single point in VASP, and its Bader charges in critic2, 2 runs (216 atoms): 3,416 to 4,642 s each on 16 vCPUs (AMD EPYC, Intel Xeon).", "r²SCAN single points without a core hole and with each, in VASP, from a semilocal warm-up, 5 runs (216 atoms): 3,541 to 7,478 s each on 16 vCPUs (AMD EPYC, Intel Xeon).", "HSE06 single point without a core hole, in VASP, from a semilocal warm-up, 5 runs (216 atoms): 12,891 to 20,104 s each on 16 vCPUs (AMD EPYC, Intel Xeon).", "HSE06 single point with a core hole, in VASP, from a semilocal warm-up, 5 runs (216 atoms): 13,623 to 20,714 s each on 16 vCPUs (AMD EPYC, Intel Xeon).", "PBEsol single points without a core hole and with each, in VASP, from a semilocal warm-up, 5 runs (216 atoms): 2,411 to 4,667 s each on 16 vCPUs (AMD EPYC, Intel Xeon).", "PBEsol single point without a core hole, in VASP, from a semilocal warm-up (216 atoms): 2,911 s on 16 vCPUs (AMD EPYC)."]}